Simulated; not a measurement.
{"formula": "C35H24Cu2N2O14", "space_group": "P-1", "property": "magnetic ground state among collinear orders", "method": {"name": "r²SCAN+rVV10", "program": "dft", "known_error": "On insulators without a U in our tests, it told rightly whether a magnet has a net moment or is an antiferromagnet in 124 of 135, missed measured ordered moments by 0.4 μB on average, and gave an order to 9 of 22 that really have none. Its competing phases and elements may have used any of our builds. Put on one zero, their energies agreed within 0.13 meV per atom in nine of ten, but about one magnetic run in fifty ended in another state."}, "notes": ["The moments are spins alone, and a site's is that within a sphere whose radius is about 0.4 of its atom's shortest bond.", "A label such as O4 counts that element's sites, in the structure's order.", "r²SCAN binds monovalent Cu in oxides too weakly against divalent Cu and the metal, by about 0.1 eV for each Cu atom in our test against measurement. So it makes Cu₂O unstable against CuO and Cu, though the real one is stable.", "Without a U, the gap in r²SCAN+rVV10 of a compound with moments on an open d shell can be several times too narrow."], "caution": "Some of these results are doubtful; see the notes after them.", "structure": {"cell": {"a": 9.475, "b": 10.035, "c": 10.865, "alpha": 70.62, "beta": 66.12, "gamma": 63.01}, "sites": [["N", "2i", 0.148, 0.4853, 0.5073], ["H", "2i", 0.0096, 0.6026, 0.6681], ["H", "2i", -0.0011, 0.8923, 0.6259], ["H", "2i", 0.0631, 0.7084, 0.2624], ["H", "2i", 0.1842, 0.8553, 0.3021], ["H", "2i", 0.2164, 0.0888, 0.1456], ["H", "2i", 0.2638, 0.3715, 0.3445], ["H", "2i", 0.2424, 0.1996, 0.6913], ["H", "2i", 0.2522, 0.2194, 0.9043], ["H", "2i", 0.3678, 0.6668, 0.0882], ["H", "2i", 0.3897, 0.0794, 0.2714], ["H", "2i", 0.4231, 0.9514, 0.6146], ["H", "2i", 0.4033, 0.7964, 0.8452], ["Cu", "2i", 0.3748, 0.4848, 0.5029], ["C", "1a", 0, 0, 0], ["C", "2i", 0.004, 0.5571, 0.5933], ["C", "2i", 0.0516, 0.9, 0.3176], ["C", "2i", 0.0172, 0.1844, 0.7029], ["C", "2i", 0.0498, 0.9606, 0.6412], ["C", "2i", 0.1296, 0.5725, 0.9898], ["C", "2i", 0.1451, 0.4283, 0.414], ["C", "2i", 0.1881, 0.132, 0.6787], ["C", "2i", 0.2208, 0.9066, 0.6182], ["C", "2i", 0.2898, 0.9937, 0.6354], ["C", "2i", 0.3077, 0.1419, 0.0953], ["C", "2i", 0.3272, 0.215, 0.9599], ["C", "2i", 0.329, 0.7559, 0.5762], ["C", "2i", 0.405, 0.1371, 0.1654], ["C", "2i", 0.4448, 0.2834, 0.8934], ["C", "2i", 0.4575, 0.7216, 0.036], ["C", "2i", 0.4647, 0.3634, 0.7482], ["C", "2i", 0.478, 0.7941, 0.9002], ["O", "2i", 0.0278, 0.8863, 0.9726], ["O", "2i", 0.0947, 0.5985, 0.8912], ["O", "2i", 0.1641, 0.5472, 0.0885], ["O", "2i", 0.2591, 0.6836, 0.561], ["O", "2i", 0.3636, 0.3762, 0.6929], ["O", "2i", 0.4182, 0.5872, 0.3094], ["O", "2i", 0.483, 0.7109, 0.5586]], "relaxed_in": "r²SCAN+rVV10", "starting_structure": "a measured one from the Crystallography Open Database"}, "values": {"magnetic_order": "antiferromagnetic", "kind_of_order_is_decided_in_this_method": true, "net_moment_μB_per_formula_unit": 0.0, "site_moments_μB": {"Cu": [0.67, -0.67], "O4": [0.05, -0.05], "O5": [0.05, -0.05], "O6": [0.06, -0.06], "O7": [0.06, -0.06]}, "list_of_orders": [{"order": "spins opposed in all of the Cu–Cu pairs at 2.49 Å, all at 7.00 Å, none at 8.93 Å and none at 10.14 Å", "energy_meV_per_magnetic_atom": -22}, {"order": "the ground state's order (spins opposed in all of the Cu–Cu pairs at 2.49 Å, all at 7.00 Å, all at 8.93 Å and all at 10.14 Å)", "energy_meV_per_magnetic_atom": -22}, {"order": "spins opposed in all of the Cu–Cu pairs at 2.49 Å, all at 7.00 Å, all at 8.93 Å and none at 10.14 Å", "energy_meV_per_magnetic_atom": -22}, {"order": "spins opposed in all of the Cu–Cu pairs at 2.49 Å, all at 7.00 Å, none at 8.93 Å and all at 10.14 Å", "energy_meV_per_magnetic_atom": -22}, {"order": "parallel spins", "energy_meV_per_magnetic_atom": 0}]}, "ground_state": {"method": "r²SCAN+rVV10", "program": "dft", "energy_above_hull_meV_per_atom": 213}, "notes_on_the_results": {"notes": ["By their coarse meshes of k-points, the list's energies can be several meV off.", "Spins are opposed in all of the Cu–Cu pairs at 2.50 Å. The spins form alternating (111) layers, 2.1 to 5.7 Å apart.", "This is the lowest state found from 17 collinear starts. The list's distances and energies, per Cu, are from rougher runs with fewer k-points, on the structure relaxed from parallel spins. With the two compared states relaxed and with the full k-points, this state lies 23 meV per Cu below parallel spins. The list leaves out further states, from −22 up."]}}